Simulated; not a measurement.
{"formula": "AgP3O9", "space_group": "C222_1", "property": "electric field gradients and quadrupole couplings", "method": {"name": "r²SCAN", "program": "dft", "known_error": "In our tests on 74 crystals, none a known magnet or with a U, 83 quadrupole couplings lay typically 10% from the measured ones, but small ones can be far off, and in four salts with nearly degenerate d orbitals Fe's Mössbauer splittings were mostly 1.6 to 3 times too large."}, "notes": ["The gradients are for atoms at rest. Vzz is the tensor's principal value of largest size. A coupling is the size of eQVzz/h, for the isotope's tabulated quadrupole moment Q (Stone, IAEA, INDC(NDS)-0833, 2021). A site's number counts its element's sites in the structure's order.", "The gradients are those of the magnetic state, whose order, uneven filling of the orbitals or slight distortion can give a site a gradient or an asymmetry that the structure's symmetry forbids. Where it makes a site's atoms differ, the largest is given. An NQR line leaves out the hyperfine field of that order, which would split it.", "The remaining notes are on the crystal's structure and ground state.", "r²SCAN can choose the wrong magnetic order, or give one to a crystal that really has none."], "caution": "The crystal's structure or ground state is in some doubt; see the notes after the results.", "structure": {"cell": {"a": 9.382, "b": 9.817, "c": 6.907}, "sites": [["Ag", "4a", 0.2106, 0, 0], ["P", "4a", 0.7165, 0, 0], ["P", "8c", 0.0067, 0.2907, 0.4634], ["O", "4b", 0, 0.3503, 0.25], ["O", "8c", 0.0323, 0.1447, 0.0232], ["O", "8c", 0.1094, 0.3822, 0.9345], ["O", "8c", 0.1527, 0.325, 0.5403], ["O", "8c", 0.2023, 0.034, 0.6802]], "relaxed_in": "r²SCAN", "starting_structure": "a calculated one from the Alexandria database"}, "values": {"sites": {"Ag": {"Vzz_1e21_V_per_m2": 1.03, "asymmetry": 0.19}, "P1": {"Vzz_1e21_V_per_m2": -7.55, "asymmetry": 0.58}, "P2": {"Vzz_1e21_V_per_m2": -6.59, "asymmetry": 0.67}, "O1": {"Vzz_1e21_V_per_m2": 13.2, "asymmetry": 0.42, "Vzz_axis": "along c", "isotope": "17O", "quadrupole_coupling_size_MHz": 8.2, "highest_NQR_line_MHz": 2.38}, "O2": {"Vzz_1e21_V_per_m2": 10.3, "asymmetry": 0.34, "Vzz_axis": "at 21° to its shortest bond (to P)", "isotope": "17O", "quadrupole_coupling_size_MHz": 6.4, "highest_NQR_line_MHz": 1.88}, "O3": {"Vzz_1e21_V_per_m2": 13.8, "asymmetry": 0.27, "Vzz_axis": "at 23° to its shortest bond (to P)", "isotope": "17O", "quadrupole_coupling_size_MHz": 8.57, "highest_NQR_line_MHz": 2.54}, "O4": {"Vzz_1e21_V_per_m2": 10.8, "asymmetry": 0.72, "Vzz_axis": "at 31° to its shortest bond (to P)", "isotope": "17O", "quadrupole_coupling_size_MHz": 6.71, "highest_NQR_line_MHz": 1.86}, "O5": {"Vzz_1e21_V_per_m2": 10.9, "asymmetry": 0.31, "isotope": "17O", "quadrupole_coupling_size_MHz": 6.78, "highest_NQR_line_MHz": 2.0}}}, "ground_state": {"method": "r²SCAN", "program": "dft", "energy_above_hull_meV_per_atom": 70, "magnetic_order": "antiferromagnetic"}, "notes_on_the_results": {"notes": ["By Löwdin's projections, O1's p orbital along the axis of Vzz holds 1.49 electrons, and the two across it 1.81 each on average; O3's p orbital along the axis of Vzz holds 1.48 electrons, and the two across it 1.81 each on average; O5's p orbital along the axis of Vzz holds 1.52 electrons, and the two across it 1.74 each on average. These counts move charge from anions to cations, so they compare only between sites with like neighbours, and to about 0.03 electron. In our tests such counts followed large changes of a gradient, but not always those of about 10%.", "The remaining notes are on the crystal's structure and ground state.", "Without a U, the gap in r²SCAN of a compound with moments on an open d shell can be several times too narrow."]}, "run_times": {"this_property": ["r²SCAN single point with electric field gradients (52 atoms, 4×4×4 k-mesh, spin-polarised): 84 s on 16 vCPUs (AMD EPYC).", "r²SCAN single point (52 atoms, 4×4×4 k-mesh, spin-polarised): 2.1 min on 16 vCPUs (AMD EPYC).", "Together these used 56 vCPU-minutes."]}}